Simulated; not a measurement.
{"formula": "Ni4Rh3Ir", "space_group": "C2/m", "property": "band gap", "method": {"name": "HSE06, without phonons or spin–orbit coupling", "program": "dft", "known_error": "In our tests HSE06 closed several narrow gaps, of up to 0.3 eV, and an optical one of 0.75 eV. A zero can also be false where the real crystal has a lower symmetry."}, "notes": ["The remaining notes are on the crystal's structure and ground state.", "The magnetic orders were compared without spin–orbit coupling, which is strong on Rh and Ir, and can change which is lowest.", "r²SCAN can give a metal moments that are too large, or that the real one lacks, and can choose the wrong order."], "caution": "The crystal's structure or ground state is in some doubt; see the notes after the results.", "structure": {"cell": {"a": 8.173, "b": 3.708, "c": 7.405, "beta": 116.95}, "sites": [["Ni", "4i", 0.2497, 0, 0.3758], ["Ni", "4i", 0.2503, 0, 0.8744], ["Rh", "2a", 0, 0, 0], ["Rh", "4i", 0.4977, 0, 0.2493], ["Ir", "2c", 0, 0, 0.5]], "relaxed_in": "r²SCAN", "starting_structure": "a calculated one from the Alexandria database"}, "values": {"band_gap_eV": 0.0}, "ground_state": {"method": "r²SCAN", "program": "dft", "energy_above_hull_meV_per_atom": 62, "band_gap_eV": 0.0, "band_gap_with_spin_orbit_eV": 0.0, "magnetic_order": "ferromagnetic", "kind_of_order_is_decided_in_this_method": false}, "notes_on_the_results": {"notes": ["Neither spin has a gap at the Fermi level in HSE06.", "The remaining notes are on the crystal's structure and ground state.", "The magnetic order is undecided, since the lowest states are too close to rank with confidence."]}, "run_times": {"this_property": ["HSE06 single point with band energies (8 atoms, 192 k-points, bands at 12 k-points, spin-polarised): 85 s on 16 vCPUs (AMD EPYC).", "HSE06 single point (8 atoms, 192 k-points, spin-polarised): 80 s on 16 vCPUs (AMD EPYC).", "Together these used 44 vCPU-minutes."]}}